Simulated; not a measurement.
{"material": "amorphous Si₀.₇Hf₀.₃O₂ on monolayer WSe₂", "family": "amorphous insulators on monolayer channels", "design": {"channel": "WSe2", "host": "Si", "guest": "Hf", "share": 0.3, "nitrogen": 0}, "what": "one periodic stack of amorphous Si₀.₇Hf₀.₃O₂ and monolayer WSe₂, with two interfaces", "formula": "Hf13W12H8O90Se24Si30", "method": "A stack is periodic, with one perfect trigonal prismatic sheet of 12 formula units between the two faces of a film of the insulator. The film was melted and quenched alone by the learned potential PET-MAD, with every mass set to 25 u, and four hydrogens on each face, which extra anions balance (two H₂O in an oxide). Restraints kept it within 21 Å, the anions apart, and each hydrogen on an anion near its face. That potential, with D3's dispersion, laid the sheet on the film and set the stack's height. Then r²SCAN+rVV10 relaxed its atoms for up to about eight steps at Γ, and r²SCAN at one other k-point lined up the sheet and the film's middle by the potentials at their atoms. The insulator's edges are medians over 6 cells of the glass alone, which PET-MAD quenched and r²SCAN relaxed. They are from PBE0 with 1/ε∞ of exact exchange, in one snapshot of PET-MAD's zero-point and 300 K vibrations. The sheet is cut from the 2H crystal, as r²SCAN+rVV10 relaxes that. Its edges are the free sheet's in HSE06, each moved as spin–orbit coupling moves r²SCAN's. The code is our DFT code, but for the crystal, the spin–orbit shifts and the glass's ε∞, which are VASP's.", "check_against_measurements": {"summary": "This method failed its check, against 20 barriers for holes by photoemission on MoS₂ and WS₂ of one or more layers. A change of insulator was 1.31 eV off (root mean square), where 0.5 was allowed and predicting no change gives 1.28. The values were 1.0 eV off, and the worst, one each of TiO₂ and ZnO, 2.5 eV. Three changes of channel on silica were 0.95 eV off, against 0.57. Six conduction edges by internal photoemission were from 0.4 eV too low to 1.4 eV too high. These figures are from before hydrogen was tethered to the anions in the melt. The channel's gap, which the barrier for electrons subtracts, is unchecked, as are the density, the permittivity and the bonds.", "properties": {}}, "caveats": ["The barriers rest on the dipoles of the film's faces, which the potential and the assumed amount of hydrogen set, and the standard errors leave that out. The potential feels no long-range field, and nothing keeps a film unpolarised. So a stack's barriers are for the film's middle, between faces whose own can differ by 2 eV. An insulator that is grown on a sheet may meet it quite differently, and its screening of the sheet's gap isn't included.", "A stack has a gap if r²SCAN gives it over 0.3 eV at its one k-point. The others are averaged in, and the mean is unsound if they are the majority.", "By our own rule, a cell is partly crystallised if its cations' strongest Bragg peak is over half a perfect crystal's. Glassy ones have 0.15 to 0.4 of it, and some lie between.", "The hybrid's gaps of these glasses can miss those of real films by about 2 eV either way. Silica's is 9.9 eV against a measured 8.9 (Afanas'ev and Stesmans, 2000).", "The quick quench leaves defects in some films, such as molecules of water, or silicon with under four anions."], "against_photoemission": "This very pair wasn't compared. In the check's SiO₂ on multilayer WSe₂, the insulator's conduction edge over the channel's valence edge is 0.41 eV below one group's measured value. This design may miss by another amount.", "this_stack": {"electron_barrier_ev": 1.918, "hole_barrier_ev": 4.766, "r2scan_gap_at_one_k_point_ev": 2.309}, "mean_of_all_stacks": {"electron_barrier_ev": 1.979, "hole_barrier_ev": 4.705, "percent_with_a_gap": 100.0}, "partly_crystallised": false, "strongest_bragg_peak_of_the_cations": 0.272, "closest_pair_across_without_hydrogen": {"atoms": "Se–O", "angstrom": 3.23}, "hydrogens_on_no_anion": 0, "oxygens_with_two_or_more_hydrogens": 0, "silicons_with_under_four_anions": 0, "quench_ps": 13.8, "structure_from_learned_potential": {"lattice_angstrom": [[11.424, 0.0, 0.0], [-5.712, 9.894, 0.0], [0.0, 0.0, 27.229]], "sites_fractional": [["W", 0.1801, 0.6776, 0.0523], ["Se", 0.8469, 0.3442, 0.9919], ["Se", 0.8477, 0.3441, 0.1134], ["W", 0.3453, 0.0094, 0.0533], ["Se", 0.013, 0.6773, 0.9913], ["Se", 0.0135, 0.6779, 0.1134], ["W", 0.1816, 0.178, 0.0519], ["Se", 0.8464, 0.8438, 0.9915], ["Se", 0.8466, 0.8447, 0.1133], ["W", 0.3469, 0.5112, 0.0522], ["Se", 0.0138, 0.1773, 0.9908], ["Se", 0.0149, 0.1777, 0.1121], ["W", 0.5125, 0.8439, 0.0525], ["Se", 0.1807, 0.5115, 0.9909], ["Se", 0.1803, 0.5111, 0.1135], ["W", 0.5129, 0.3452, 0.0532], ["Se", 0.1808, 0.0102, 0.9915], ["Se", 0.179, 0.011, 0.1138], ["W", 0.6795, 0.6774, 0.0524], ["Se", 0.3479, 0.3451, 0.991], ["Se", 0.3457, 0.3445, 0.1136], ["W", 0.8465, 0.0107, 0.0521], ["Se", 0.5138, 0.6779, 0.9911], ["Se", 0.513, 0.6775, 0.1135], ["W", 0.6801, 0.1773, 0.053], ["Se", 0.3463, 0.8444, 0.9914], ["Se", 0.346, 0.843, 0.114], ["W", 0.8468, 0.511, 0.0527], ["Se", 0.5113, 0.1771, 0.9934], ["Se", 0.5132, 0.1774, 0.1141], ["W", 0.0135, 0.8443, 0.0524], ["Se", 0.6796, 0.5104, 0.9917], ["Se", 0.6804, 0.5118, 0.1138], ["W", 0.0147, 0.345, 0.052], ["Se", 0.6796, 0.0114, 0.9914], ["Se", 0.6802, 0.0104, 0.1135], ["O", 0.4828, 0.5549, 0.8512], ["O", 0.9204, 0.5266, 0.4853], ["O", 0.8357, 0.9604, 0.8179], ["Si", 0.7847, 0.1322, 0.4413], ["Si", 0.8382, 0.0923, 0.7966], ["Si", 0.5441, 0.681, 0.5643], ["O", 0.1551, 0.0525, 0.636], ["O", 0.2066, 0.4908, 0.5634], ["O", 0.5951, 0.7637, 0.3863], ["O", 0.4158, 0.2704, 0.3474], ["O", 0.1552, 0.0559, 0.4878], ["O", 0.6215, 0.4165, 0.727], ["Hf", 0.0573, 0.8584, 0.4824], ["Si", 0.1961, 0.6631, 0.3331], ["Si", 0.2358, 0.2172, 0.4925], ["O", 0.3551, 0.6439, 0.7894], ["O", 0.0162, 0.8525, 0.7807], ["Si", 0.818, 0.1776, 0.5538], ["Si", 0.592, 0.5348, 0.7415], ["Si", 0.7329, 0.3393, 0.4124], ["Si", 0.1998, 0.4116, 0.3052], ["O", 0.1494, 0.5321, 0.6531], ["Si", 0.4578, 0.4286, 0.3401], ["O", 0.9255, 0.153, 0.5832], ["O", 0.0406, 0.4704, 0.8287], ["O", 0.9601, 0.7519, 0.424], ["Si", 0.0936, 0.3811, 0.799], ["Hf", 0.4915, 0.8749, 0.6131], ["O", 0.928, 0.6243, 0.846], ["O", 0.1637, 0.7674, 0.4779], ["O", 0.6855, 0.6212, 0.7893], ["O", 0.1944, 0.5501, 0.2946], ["Si", 0.477, 0.1689, 0.353], ["Si", 0.2935, 0.4161, 0.5756], ["Hf", 0.0908, 0.1819, 0.6221], ["Hf", 0.716, 0.3208, 0.7087], ["O", 0.2817, 0.7356, 0.5787], ["O", 0.3562, 0.437, 0.3], ["O", 0.2157, 0.2638, 0.5485], ["O", 0.4477, 0.0766, 0.4906], ["O", 0.4552, 0.9178, 0.2351], ["O", 0.057, 0.658, 0.3491], ["Si", 0.9504, 0.5293, 0.8051], ["O", 0.4128, 0.6147, 0.4599], ["O", 0.6006, 0.1664, 0.7539], ["O", 0.6504, 0.9875, 0.6572], ["Hf", 0.8997, 0.8352, 0.837], ["O", 0.3625, 0.1002, 0.7158], ["O", 0.8432, 0.3306, 0.5533], ["O", 0.8415, 0.2889, 0.4233], ["O", 0.3691, 0.8338, 0.6714], ["O", 0.829, 0.4965, 0.3961], ["O", 0.4055, 0.0592, 0.3974], ["O", 0.0344, 0.9366, 0.8866], ["O", 0.2313, 0.3995, 0.8225], ["O", 0.8074, 0.3999, 0.7877], ["O", 0.1547, 0.5379, 0.4698], ["Hf", 0.7338, 0.9369, 0.3514], ["O", 0.5837, 0.8452, 0.7381], ["Si", 0.1636, 0.5846, 0.5967], ["Hf", 0.0444, 0.6125, 0.4263], ["Si", 0.4348, 0.0846, 0.7645], ["O", 0.6275, 0.6333, 0.6949], ["Si", 0.5116, 0.2389, 0.4973], ["O", 0.0551, 0.0414, 0.2548], ["O", 0.8726, 0.6961, 0.7094], ["O", 0.6381, 0.2551, 0.6437], ["O", 0.8937, 0.1293, 0.2146], ["O", 0.685, 0.7031, 0.5432], ["O", 0.4279, 0.0333, 0.6083], ["Hf", 0.7786, 0.6411, 0.3822], ["O", 0.5557, 0.2637, 0.5544], ["Si", 0.7805, 0.7404, 0.6783], ["Hf", 0.2334, 0.4587, 0.4219], ["Si", 0.9835, 0.134, 0.2626], ["Si", 0.7098, 0.9517, 0.7045], ["O", 0.8319, 0.0481, 0.4085], ["O", 0.5848, 0.9502, 0.3205], ["Si", 0.0164, 0.7581, 0.737], ["Hf", 0.3155, 0.7101, 0.4983], ["Si", 0.6321, 0.5706, 0.8465], ["O", 0.6247, 0.0659, 0.4308], ["O", 0.7983, 0.0833, 0.7393], ["O", 0.3811, 0.9265, 0.7749], ["O", 0.1841, 0.2896, 0.4562], ["O", 0.1489, 0.3631, 0.3604], ["O", 0.0257, 0.5711, 0.5768], ["Hf", 0.6361, 0.2708, 0.8294], ["O", 0.9057, 0.3939, 0.6909], ["O", 0.8087, 0.8916, 0.6901], ["Si", 0.4523, 0.9375, 0.2945], ["O", 0.9852, 0.2231, 0.8039], ["O", 0.2658, 0.3577, 0.63], ["O", 0.398, 0.2794, 0.4862], ["O", 0.8169, 0.1275, 0.4982], ["O", 0.1197, 0.4363, 0.743], ["O", 0.2255, 0.6238, 0.388], ["O", 0.0288, 0.6332, 0.761], ["Hf", 0.2704, 0.9832, 0.6607], ["O", 0.6366, 0.2631, 0.3657], ["O", 0.6198, 0.5239, 0.3369], ["O", 0.4225, 0.4903, 0.3907], ["O", 0.7456, 0.6941, 0.8781], ["O", 0.1347, 0.8282, 0.6973], ["O", 0.815, 0.7302, 0.6225], ["Si", 0.378, 0.5214, 0.8056], ["Si", 0.5728, 0.1701, 0.595], ["O", 0.944, 0.7952, 0.5392], ["O", 0.7285, 0.121, 0.8275], ["Si", 0.5311, 0.6347, 0.4211], ["O", 0.7873, 0.5362, 0.5616], ["O", 0.5383, 0.7275, 0.6199], ["Si", 0.467, 0.0082, 0.4411], ["O", 0.1018, 0.2927, 0.2676], ["O", 0.437, 0.4763, 0.759], ["O", 0.8789, 0.0626, 0.3063], ["Hf", 0.3945, 0.7859, 0.7408], ["O", 0.4511, 0.0796, 0.3041], ["O", 0.404, 0.8513, 0.4496], ["O", 0.6287, 0.4291, 0.8553], ["O", 0.3122, 0.8107, 0.3142], ["O", 0.438, 0.1615, 0.8145], ["O", 0.8314, 0.8162, 0.3417], ["O", 0.6667, 0.2199, 0.8951], ["O", 0.4439, 0.5176, 0.5574], ["O", 0.6575, 0.6156, 0.437], ["O", 0.4989, 0.7815, 0.5371], ["Si", 0.8932, 0.4888, 0.542], ["Si", 0.0502, 0.402, 0.6889], ["O", 0.0319, 0.2567, 0.6744], ["Si", 0.8067, 0.6864, 0.5663], ["O", 0.6374, 0.3202, 0.4598], ["O", 0.6549, 0.0941, 0.5727], ["H", 0.9252, 0.2159, 0.1996], ["H", 0.5427, 0.9689, 0.2202], ["H", 0.1485, 0.0874, 0.2453], ["H", 0.9155, 0.8664, 0.3239], ["H", 0.6314, 0.2428, 0.9233], ["H", 0.1269, 0.9994, 0.8784], ["H", 0.8671, 0.578, 0.8729], ["H", 0.7293, 0.111, 0.8628]]}, "structure_after_r2scan": {"lattice_angstrom": [[11.424, 0.0, 0.0], [-5.712, 9.894, 0.0], [0.0, 0.0, 27.229]], "sites_fractional": [["W", 0.1753, 0.6981, 0.0565], ["Se", 0.8426, 0.3653, 0.9955], ["Se", 0.8428, 0.3646, 0.1181], ["W", 0.3414, 0.03, 0.0572], ["Se", 0.008, 0.698, 0.9952], ["Se", 0.0088, 0.6984, 0.118], ["W", 0.1767, 0.1987, 0.0566], ["Se", 0.8417, 0.8645, 0.995], ["Se", 0.8416, 0.8646, 0.1182], ["W", 0.342, 0.5314, 0.0566], ["Se", 0.0092, 0.1977, 0.9952], ["Se", 0.0096, 0.1982, 0.1173], ["W", 0.5081, 0.8644, 0.0566], ["Se", 0.1757, 0.5317, 0.9951], ["Se", 0.1755, 0.5316, 0.118], ["W", 0.5088, 0.366, 0.0572], ["Se", 0.1759, 0.0313, 0.9958], ["Se", 0.1751, 0.031, 0.1181], ["W", 0.6756, 0.6983, 0.0566], ["Se", 0.3428, 0.3654, 0.9953], ["Se", 0.3419, 0.3654, 0.1184], ["W", 0.8417, 0.0306, 0.0566], ["Se", 0.5088, 0.6981, 0.9951], ["Se", 0.5087, 0.6981, 0.118], ["W", 0.676, 0.1979, 0.0569], ["Se", 0.3419, 0.8647, 0.9952], ["Se", 0.3415, 0.8635, 0.1183], ["W", 0.842, 0.5314, 0.0569], ["Se", 0.5074, 0.1983, 0.9968], ["Se", 0.5088, 0.198, 0.1183], ["W", 0.0079, 0.8647, 0.0566], ["Se", 0.6753, 0.5312, 0.9954], ["Se", 0.6759, 0.5324, 0.1183], ["W", 0.0094, 0.3653, 0.0565], ["Se", 0.6752, 0.0311, 0.9954], ["Se", 0.6747, 0.0303, 0.118], ["O", 0.4876, 0.5535, 0.8497], ["O", 0.9196, 0.521, 0.4836], ["O", 0.8413, 0.9585, 0.8172], ["Si", 0.7874, 0.1279, 0.4398], ["Si", 0.8416, 0.0894, 0.7962], ["Si", 0.5459, 0.6758, 0.5625], ["O", 0.1611, 0.0498, 0.6355], ["O", 0.2111, 0.4888, 0.561], ["O", 0.623, 0.7426, 0.3888], ["O", 0.4136, 0.2579, 0.3458], ["O", 0.156, 0.0497, 0.4871], ["O", 0.624, 0.4132, 0.7252], ["Hf", 0.0574, 0.8524, 0.4802], ["Si", 0.1979, 0.6555, 0.3317], ["Si", 0.2374, 0.211, 0.4918], ["O", 0.3589, 0.6421, 0.7889], ["O", 0.0175, 0.8489, 0.7798], ["Si", 0.8224, 0.1745, 0.5521], ["Si", 0.5953, 0.5321, 0.7402], ["Si", 0.7338, 0.3348, 0.4116], ["Si", 0.1961, 0.4006, 0.3037], ["O", 0.1505, 0.5262, 0.651], ["Si", 0.4542, 0.4159, 0.3388], ["O", 0.9302, 0.1512, 0.5821], ["O", 0.0448, 0.4684, 0.8273], ["O", 0.954, 0.7462, 0.4233], ["Si", 0.0978, 0.3792, 0.7976], ["Hf", 0.4946, 0.8706, 0.6122], ["O", 0.9331, 0.6229, 0.8455], ["O", 0.1635, 0.7619, 0.4754], ["O", 0.6893, 0.6172, 0.7878], ["O", 0.1931, 0.5405, 0.2938], ["Si", 0.4786, 0.1597, 0.3523], ["Si", 0.2959, 0.4118, 0.5742], ["Hf", 0.0942, 0.1777, 0.6215], ["Hf", 0.7197, 0.318, 0.7089], ["O", 0.2829, 0.7321, 0.5776], ["O", 0.3523, 0.4248, 0.299], ["O", 0.2181, 0.2588, 0.5477], ["O", 0.4493, 0.0689, 0.4908], ["O", 0.4774, 0.9097, 0.2375], ["O", 0.0598, 0.6523, 0.3482], ["Si", 0.9528, 0.5263, 0.8047], ["O", 0.4119, 0.6055, 0.4585], ["O", 0.6045, 0.1633, 0.7533], ["O", 0.6526, 0.9816, 0.6562], ["Hf", 0.9064, 0.8347, 0.8375], ["O", 0.3674, 0.0976, 0.7147], ["O", 0.8455, 0.3267, 0.5518], ["O", 0.8435, 0.2845, 0.4214], ["O", 0.3717, 0.8291, 0.6701], ["O", 0.8263, 0.4923, 0.395], ["O", 0.4069, 0.0523, 0.3975], ["O", 0.0362, 0.9336, 0.8876], ["O", 0.2352, 0.3967, 0.8209], ["O", 0.8095, 0.3966, 0.7875], ["O", 0.1521, 0.531, 0.4678], ["Hf", 0.7434, 0.926, 0.35], ["O", 0.5841, 0.8399, 0.7368], ["Si", 0.1658, 0.5803, 0.5951], ["Hf", 0.0432, 0.6059, 0.4245], ["Si", 0.4392, 0.0826, 0.7638], ["O", 0.6311, 0.6303, 0.6934], ["Si", 0.5133, 0.2317, 0.497], ["O", 0.02, 0.0429, 0.2297], ["O", 0.878, 0.6945, 0.7068], ["O", 0.6437, 0.2503, 0.6434], ["O", 0.8583, 0.1574, 0.223], ["O", 0.6873, 0.6987, 0.5411], ["O", 0.4328, 0.0293, 0.6076], ["Hf", 0.7681, 0.6333, 0.3834], ["O", 0.5583, 0.2588, 0.5541], ["Si", 0.7837, 0.7378, 0.6769], ["Hf", 0.2313, 0.4504, 0.42], ["Si", 0.9653, 0.1353, 0.2559], ["Si", 0.7118, 0.9475, 0.704], ["O", 0.8343, 0.0436, 0.4064], ["O", 0.5829, 0.9305, 0.3271], ["Si", 0.0191, 0.7551, 0.7363], ["Hf", 0.3138, 0.7019, 0.4968], ["Si", 0.6371, 0.5694, 0.8455], ["O", 0.6269, 0.0601, 0.4317], ["O", 0.799, 0.0788, 0.7389], ["O", 0.3859, 0.9242, 0.7737], ["O", 0.1859, 0.2844, 0.4557], ["O", 0.1457, 0.3534, 0.3592], ["O", 0.0287, 0.5674, 0.5745], ["Hf", 0.638, 0.2676, 0.8304], ["O", 0.9088, 0.3889, 0.6903], ["O", 0.8118, 0.8888, 0.6892], ["Si", 0.4602, 0.9266, 0.2958], ["O", 0.9884, 0.2216, 0.8014], ["O", 0.2671, 0.3555, 0.6287], ["O", 0.3992, 0.2715, 0.4854], ["O", 0.8236, 0.1249, 0.4965], ["O", 0.1257, 0.4356, 0.7415], ["O", 0.2288, 0.6168, 0.3864], ["O", 0.029, 0.6287, 0.7598], ["Hf", 0.2754, 0.979, 0.6603], ["O", 0.6374, 0.2565, 0.3654], ["O", 0.6158, 0.5125, 0.3362], ["O", 0.418, 0.4778, 0.3895], ["O", 0.7496, 0.6938, 0.8767], ["O", 0.141, 0.8259, 0.6977], ["O", 0.8172, 0.7291, 0.6206], ["Si", 0.382, 0.5193, 0.8047], ["Si", 0.5778, 0.1662, 0.5946], ["O", 0.9466, 0.7887, 0.5375], ["O", 0.7335, 0.1191, 0.8276], ["Si", 0.5307, 0.6134, 0.4231], ["O", 0.7891, 0.5316, 0.561], ["O", 0.541, 0.7228, 0.6181], ["Si", 0.4689, 0.0013, 0.4411], ["O", 0.0984, 0.2835, 0.266], ["O", 0.4404, 0.475, 0.7576], ["O", 0.8776, 0.0491, 0.3023], ["Hf", 0.3954, 0.7816, 0.7399], ["O", 0.46, 0.0695, 0.3044], ["O", 0.4046, 0.8435, 0.4484], ["O", 0.6321, 0.4272, 0.8544], ["O", 0.3147, 0.8015, 0.3122], ["O", 0.4414, 0.1594, 0.8137], ["O", 0.8356, 0.8039, 0.3381], ["O", 0.6615, 0.2125, 0.8957], ["O", 0.4466, 0.512, 0.5559], ["O", 0.6442, 0.5773, 0.4406], ["O", 0.4981, 0.7733, 0.535], ["Si", 0.8944, 0.4845, 0.5405], ["Si", 0.0533, 0.3977, 0.688], ["O", 0.0354, 0.252, 0.6737], ["Si", 0.8085, 0.682, 0.5648], ["O", 0.6396, 0.3115, 0.4598], ["O", 0.6599, 0.0905, 0.5715], ["H", 0.8945, 0.2343, 0.2014], ["H", 0.562, 0.9741, 0.2227], ["H", 0.1118, 0.088, 0.2182], ["H", 0.9166, 0.8441, 0.3183], ["H", 0.618, 0.2231, 0.9244], ["H", 0.1306, 0.9996, 0.8875], ["H", 0.884, 0.5818, 0.8754], ["H", 0.7284, 0.1035, 0.8627]]}, "definitions": "The barrier for holes is the channel's valence edge less the insulator's, and that for electrons is the insulator's conduction edge less the channel's. By our own rule, the glass's valence edge passes over one filled level for every 20 anions, which in oxides usually puts it 0.2 to 0.7 eV under the highest, and with nitrogen can put it further. Its conduction edge passes over up to as many empty levels that are spread over fewer than ten atoms.", "run_times": ["r²SCAN and HSE06 on the channel in our DFT code, 2 runs (3 to 12 atoms): 24 to 45 s each on 16 vCPUs (AMD EPYC, Intel Xeon).", "melt, quench and vibrations of the glass with PET-MAD, 6 runs (111 atoms): 2,100 to 2,562 s each on 4 vCPUs (AMD EPYC).", "r²SCAN relaxation of the glass in our DFT code, 6 runs (111 atoms): 136 to 384 s each on 16 vCPUs (AMD EPYC, Intel Xeon).", "levels of the glass in our DFT code, once with HSE06 and twice with dielectric-dependent PBE0, 6 runs (111 atoms): 381 to 595 s each on 16 vCPUs (AMD EPYC, Intel Xeon).", "melt and quench of the film with PET-MAD, 16 runs (141 atoms): 845 to 2,476 s each on 4 vCPUs (AMD EPYC, Intel Xeon).", "relaxation of the sheet on the film with PET-MAD and D3, 16 runs (177 atoms): 141 to 790 s each on 4 vCPUs (AMD EPYC, Intel Xeon).", "r²SCAN+rVV10 relaxation of the stack in our DFT code, 16 runs (177 atoms): 93 to 211 s each on 16 vCPUs (AMD EPYC)."]}